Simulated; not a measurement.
{"formula": "Nb2CuP", "space_group": "P2_1/m", "property": "Bader charges", "method": {"name": "r²SCAN, with Bader's analysis of the density", "program": "our DFT code", "known_error": "In our tests on over 100 crystals, our DFT code's and VASP's mean charges of an element differed by 0.01 e in the median, and by about 0.3 e at most, in perchlorates, where our DFT code's match a calculation with all the electrons."}, "notes": ["A Bader charge is not an oxidation state: in a salt it's usually smaller, and in an alloy it also counts how the atoms share the space.", "Our own script averages the atoms' charges, and gives any maximum of the density on a bond between two like atoms of a non-metal or metalloid to those atoms.", "Electrons between the atoms, as in an electride, count as an atom's unless the density has a maximum there."], "structure": {"cell": {"a": 5.05, "b": 3.549, "c": 6.997, "beta": 110.04}, "sites": [["Nb", "2e", 0.1892, 0.25, 0.4286], ["Nb", "2e", 0.1986, 0.25, 0.9203], ["Cu", "2e", 0.6486, 0.25, 0.7845], ["P", "2e", 0.6433, 0.25, 0.2851]], "relaxed_in": "r²SCAN", "starting_structure": "a calculated one from the Alexandria database"}, "values": {"mean_charges_e": {"Nb": 1.05, "Cu": -0.74, "P": -1.37}, "mean_basin_volumes_Å3": {"Nb": 14.5, "Cu": 13.3, "P": 16.6}}, "ground_state": {"method": "r²SCAN", "program": "our DFT code", "energy_above_hull_meV_per_atom": 71, "magnetic_order": "none"}, "run_times": {"this_property": ["Our DFT code, r²SCAN single point with Bader charges (8 atoms, 756 k-points): 15 s on 16 vCPUs (AMD EPYC)."]}}